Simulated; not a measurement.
{"formula": "Sc2Ni2Zn3", "space_group": "C2/m", "property": "plasma frequency and Fermi velocity", "method": {"name": "r²SCAN", "program": "The DFT code and BoltzTraP2 26.3.1", "known_error": "In our tests on 28 metals, its plasma frequencies missed the measured ones by 13% in the median and were mostly too high, most of all in the magnets Fe and FeSn, at 1.7 and 2.6 times the measured."}, "notes": ["BoltzTraP2 interpolated the bands from 1418 irreducible k-points. The sums over the Fermi surface are at 300 K, without spin–orbit coupling. The plasma frequency is Drude's, unscreened. All electrons are taken to have one mean free path λ, which isn't calculated. Correlations that make electrons heavier are left out."], "caution": "The crystal's structure or ground state is in some doubt; see the notes after the results.", "structure": {"cell": {"a": 9.282, "b": 3.961, "c": 6.112, "beta": 108.06}, "sites": [["Sc", "4i", 0.3698, 0, 0.2677], ["Ni", "4i", 0.1223, 0, 0.4357], ["Zn", "2a", 0, 0, 0], ["Zn", "4i", 0.3449, 0, 0.7787]], "relaxed_in": "r²SCAN", "starting_structure": "a calculated one from the Alexandria database"}, "values": {"plasma_frequency_eV": 4.15, "rms_fermi_velocity_1e5_m_per_s": 4.36, "resistivity_times_mean_free_path_1e-16_ohm_m2": 13.7, "lowest_plasma_frequency_eV": 2.79, "highest_plasma_frequency_eV": 5.03, "resistivity_times_mean_free_path_along_best_axis_1e-16_ohm_m2": 9.95, "resistivity_times_mean_free_path_along_worst_axis_1e-16_ohm_m2": 24.3}, "ground_state": {"method": "r²SCAN", "program": "dft", "energy_above_hull_meV_per_atom": 74, "magnetic_order": "none"}, "notes_on_the_results": {"notes": ["The plasma frequency is 5.03 eV along b, 4.31 at 8° from the normal to the ab plane and 2.79 at 8° from a, with a root mean square of 4.15. On their own k-mesh, these sums have 0.53 states per eV and atom at the Fermi level.", "The resistivity times λ is 9.95 × 10⁻¹⁶ Ω m² along b, 13.0 at 9° from c and 24.3 at 9° from the normal to the bc plane, with a harmonic mean of 13.7.", "The remaining notes are on the crystal's structure and ground state.", "The crystal lies 74 meV per atom above another structure of this formula, one built by analogy with a form of Ca₂Ni₂Zn₃, in space group C2/m too but with its atoms arranged differently."]}, "run_times": {"this_property": ["r²SCAN single point with band energies, 5 runs (7 atoms, 480 k-points): from 9 s (bands at 320 k-points) to 23 s (bands at 1,418 k-points) on 16 vCPUs (Intel Xeon), summing to 73 s.", "BoltzTraP2, band interpolation and Boltzmann transport, 3 runs (7 atoms, 5 bands): from 5 s (218 irreducible k-points) to 13 s (1,418 irreducible k-points) on 4 vCPUs (AMD EPYC), summing to 24 s.", "Together these used 21 vCPU-minutes."]}}